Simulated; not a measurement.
{"property": "adsorption energy", "adsorbate": "SiH4", "adsorbate_name": "silane", "adsorbate_formula": "H4Si", "surface": "bare Ru(0001)", "series": ["Adsorption of the hydrides of Si, P, S and Cl on bare Ru(0001), changing the element", "Adsorption of the chlorosilanes on bare Ru(0001), changing the number of Cl", "Adsorption of the methylsilanes on bare Ru(0001), changing the number of methyl groups", "Adsorption of the dimethylaminosilanes on bare Ru(0001), changing the number of amino groups", "Adsorption of SiHx on bare Ru(0001), changing the number of H", "Adsorption of the compounds SiX4 on bare Ru(0001), changing the ligands", "Adsorption of the compounds MH4 on bare Ru(0001), changing the central atom M", "Adsorption of SiH4 on the close-packed faces of bare metals, changing the metal", "Adsorption of SiH4 on the metals, nitrides and oxides that meet in selective deposition, changing the surface", "Adsorption of SiH4 on Ru(0001), changing how the surface is ended"], "definition": "The energy of the slab with one adsorbate, less those of the relaxed clean slab and the free adsorbate, so that a negative one means binding. It has no zero-point, thermal or spin–orbit term.", "method": "Plane-wave PAW DFT, with a dipole correction and Gaussian smearing of 0.2 eV, extrapolated to none. r²SCAN+rVV10 relaxed the slabs at a cutoff of 570 eV with a shifted 2×2 mesh, and their energies are single points with a shifted 3×3 mesh. rev-vdW-DF2, vdW-DF2 and RPBE each relaxed the lowest structure and its references again, with no search of its own (so a looser form may be lower in it) and with the slab scaled to its own lattice, at 510 eV (570 for vdW-DF2). The free adsorbate is in a box, at Γ with 0.01 eV of smearing. The DFT code's cutoffs are the middle of a smooth edge, and its single points have its search for lower electronic states. The slab's runs have no spin.", "slab": "The slab was cut from the bulk crystal, with 4 atomic layers. The lowest 2 are held at the bulk's places. Its cell has 64 Ru, and one adsorbate on one side, which is 0.99 per nm².", "search": "The learned potential PET-MAD with D3 and another learned potential proposed poses from 208 starts and 48 further moves. DFT took a few steps in 8 trials, and went on to relax 4. The search was for the whole molecule, and didn't look for its reactions, whose products may lie much lower. Starts were put in contact, so a barrier may lie between the gas and a structure here.", "known_errors": "Against 21 measured energies of atoms, CH₃, CO and NO on late transition metals, most at a higher coverage than ours, r²SCAN+rVV10 failed our check. It missed them by 0.55 eV on average (23% of their mean), always binding too strongly, and changes between like cases by 0.14 eV (38%). The other methods' errors in the energies were 20% in rev-vdW-DF2, 8% in vdW-DF2 and 8% in RPBE. For CO and NO alone r²SCAN+rVV10's error was 51%, and it put CO on another site on 4 of 5 metals where it is measured on top. None of those adsorbates had Si. Against the RPA on its own structures, on Cu, Ru, Mo and TiN, r²SCAN+rVV10 bound molecules more strongly by 0.42 eV on average (44%, in 38 cases), and atoms and radicals by 0.45 eV (12%, in 17). rev-vdW-DF2 did so by 21% and 13%. In 70 random cases, two searches that were at least as thorough as this one differed by over 0.05 eV in five (by up to 1.2 eV, or about 50%), and in a sixth only one of them found a minimum with the molecule whole. So a lower structure is missed in a few per cent or more. In 25 cases, 1.3 to 2 times the area moved the energy by 0.02 eV on average (1%), and 0.19 at most. On ten metallic faces two more held layers moved CO's and O's energies by 0.06 eV on average (2%), and by 0.13 at most.", "outcome": "No start stayed whole when DFT relaxed it, even one that began with no bond to the surface, so there is no value for the whole adsorbate. The rest is for the lowest product of those starts or of the same at other sites, which needn't be the lowest that there is.", "energy_of_that_product_eV": {"r²SCAN+rVV10": -3.78, "rev-vdW-DF2": -3.37, "vdW-DF2": null, "RPBE": -2.65}, "why_null": {"vdW-DF2": "It didn't keep this form in that functional. It is split into SiH2 (bonded to the surface's Ru) and 2 × H (bonded to the surface's Ru). Within the adsorbate 2 Si–H bonds opened."}, "agreement": "The 3 functionals agree on the sign. They span 1.13 eV, or 30% of r²SCAN+rVV10's value.", "in_r²SCAN+rVV10": {"geometry": {"about": "A bond here is a distance within 0.4 Å of the sum of two covalent radii, or 0.3 Å with H.", "binding": "It is split into SiH (bonded to the surface's Ru) and 3 × H (bonded to the surface's Ru). Within the adsorbate 3 Si–H bonds opened.", "bonds_to_the_surface": {"adsorbate Si (which had bonds to 4 H) to surface Ru": {"ang": [2.35, 2.35, 2.35], "bond_index_ICOBI": [0.63, 0.63, 0.46]}, "adsorbate H (which had bonds to 1 Si) to surface Ru": {"ang": [1.67, 1.79, 1.8, 1.94, 1.95, 1.95, 1.96], "bond_index_ICOBI": [0.39, 0.29, 0.29, 0.2, 0.2, 0.19, 0.19]}}, "height_of_its_lowest_Si_over_the_outermost_Ru_ang": 1.76, "its_most_changed_bonds_free_and_adsorbed_ang": {"Si–H": [[1.481, 1.487]]}, "largest_move_in_the_slab_but_for_H_ang": {"Ru": 0.11}, "shortest_distance_to_its_periodic_images_ang": 5.45}, "rVV10's_term_within_the_whole_eV": -0.33, "bader_charges_e": {"net_on_the_adsorbate's_atoms": -0.06, "at_its_closest_bonds_before_and_after": {"adsorbate Si (which had bonds to 4 H)": [2.77, 1.45], "adsorbate H (which had bonds to 1 Si)": [-0.69, -0.32], "surface Ru": [-0.06, -0.17]}}, "dipole_of_the_free_adsorbate_debye": 0.0, "work_function_clean_and_covered_eV": [5.15, 4.93], "d_band_centre_of_the_clean_site_from_the_fermi_level_eV": {"Ru": -1.59}, "other_relaxed_structures": [{"binding": "It is split into SiH (bonded to the surface's Ru) and 3 × H (bonded to the surface's Ru). Within the adsorbate 3 Si–H bonds opened.", "energy_from_the_same_zero_eV": -3.64}], "structure": {"about": "In Å, from the slab's nearest atom, with z along the outward normal.", "cell_ang": [[10.788, 0.0, 0.0], [-5.394, 9.343, 0.0], [0.0, 0.0, 23.0]], "adsorbate": ["Si 1.40 0.81 1.70", "H -0.20 -0.11 1.66", "H 1.41 0.81 3.19", "H 1.41 3.90 1.06", "H 4.08 -0.71 1.05"], "nearest_atoms_of_the_slab": ["Ru 0.00 0.00 0.00", "Ru 2.82 0.01 0.01", "Ru 1.42 2.44 0.01", "Ru 0.06 4.73 -0.06", "Ru 4.13 -2.31 -0.06", "Ru 5.48 0.05 -0.07", "Ru 2.78 4.73 -0.07", "Ru -1.29 -2.31 -0.08", "Ru -2.65 0.05 -0.08", "Ru -1.31 2.39 -0.08", "Ru 1.42 -2.33 -0.08", "Ru 4.14 2.40 -0.08", "Ru 1.43 7.06 -0.09", "Ru 2.77 -1.51 -2.12", "Ru 0.08 3.15 -2.13", "Ru 4.12 0.83 -2.13", "Ru 2.78 3.16 -2.13", "Ru 1.43 5.49 -2.13", "Ru 5.46 -1.51 -2.13", "Ru 1.43 0.83 -2.15"]}}, "as_the_other_functionals_relaxed_it": {"rev-vdW-DF2": {"lattice_longer_by_percent": 0.5, "bond_from_its_Si_to_Ru_ang": 2.36}, "RPBE": {"lattice_longer_by_percent": 1.4, "bond_from_its_Si_to_Ru_ang": 2.38}}, "orbital_levels_from_the_vacuum_eV": {"about": "An empty level within 1.2 eV of the vacuum is left out.", "r²SCAN+rVV10": {"free_adsorbate": {"highest_filled": -8.83}}}, "runs_below": "They are those on the slab with its adsorbate, and any that ran out of memory. The references' had like inputs, and are left out with their warnings. The first steps were stopped after six on purpose, which the DFT code can call a failure.", "run_times": ["relaxations with a learned potential, and not DFT (69 atoms): 21 s on one shared H100.", "search for poses with the learned potential PET-MAD-S 1.6.0 and D3 (69 atoms): 785 s on 16 vCPUs (AMD EPYC).", "r²SCAN+rVV10 first steps from several poses in the DFT code, 2 runs (69 atoms): 370 to 499 s each on 8 vCPUs (AMD EPYC, Intel Xeon).", "r²SCAN+rVV10 relaxation (69 atoms): 194 s on 8 vCPUs (AMD EPYC).", "r²SCAN+rVV10 single point, 2 runs (69 atoms): 269 to 695 s each on 8 vCPUs (AMD EPYC, Intel Xeon).", "rev-vdW-DF2 relaxation (69 atoms): 108 s on 8 vCPUs (Intel Xeon).", "rev-vdW-DF2 single point (69 atoms): 98 s on 8 vCPUs (Intel Xeon).", "vdW-DF2 relaxation (69 atoms): 99 s on 8 vCPUs (AMD EPYC).", "vdW-DF2 single point (69 atoms): 137 s on 8 vCPUs (Intel Xeon).", "RPBE relaxation (69 atoms): 66 s on 8 vCPUs (AMD EPYC).", "RPBE single point (69 atoms): 66 s on 8 vCPUs (AMD EPYC)."]}